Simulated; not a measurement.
{"formula": "Ba4PtTi3O12", "space_group": "P3m1", "property": "effective masses", "method": {"name": "r²SCAN without spin–orbit coupling or phonons, as the bare bands' conductivity masses, averaged over each edge's carriers at 300 K", "program": "The DFT code and BoltzTraP2 26.3.1"}, "notes": ["A carrier's mass is the harmonic mean over directions.", "The distance to the next band is the least at one k-point, among the states within 0.1 eV of the edge.", "Spin–orbit coupling on its heavy atoms can change the masses markedly.", "Values are capped at 50 mₑ. A heavier mass is only rough, and the interpolation's noise can make it far too light.", "The calculated cell is nearly 2 copies of a smaller one. That folds the bands, so the next band can be the same one, brought from another wavevector.", "The remaining notes are on the crystal's structure and ground state.", "In our tests on compounds of Rh, Ir, Pd, Pt or Au with oxygen or a halogen, the gap in r²SCAN was typically 30 to 50% narrower than HSE06's, which may itself be too wide.", "With spin–orbit coupling a gap in r²SCAN is usually too narrow, so it needn't be nearer the real one than the gap without."], "caution": "Some of these results are doubtful; see the notes after them.", "structure": {"cell": {"a": 5.726, "c": 28.18}, "sites": [["Ba", "1a", 0, 0, 0], ["Ba", "1a", 0, 0, 0.1527], ["Ba", "1a", 0, 0, 0.4952], ["Ba", "1a", 0, 0, 0.6538], ["Ba", "1b", "1/3", "2/3", 0.2489], ["Ba", "1b", "1/3", "2/3", 0.4066], ["Ba", "1b", "1/3", "2/3", 0.7508], ["Ba", "1b", "1/3", "2/3", 0.9059], ["Ba", "1c", "2/3", "1/3", 0.0767], ["Ba", "1c", "2/3", "1/3", 0.3275], ["Ba", "1c", "2/3", "1/3", 0.5731], ["Ba", "1c", "2/3", "1/3", 0.8288], ["Pt", "1a", 0, 0, 0.3718], ["Pt", "1a", 0, 0, 0.8737], ["Pt", "1b", "1/3", "2/3", 0.533], ["Ti", "1a", 0, 0, 0.2754], ["Ti", "1a", 0, 0, 0.777], ["Ti", "1b", "1/3", "2/3", 0.0282], ["Ti", "1b", "1/3", "2/3", 0.1235], ["Ti", "1b", "1/3", "2/3", 0.6265], ["Ti", "1c", "2/3", "1/3", 0.1997], ["Ti", "1c", "2/3", "1/3", 0.4506], ["Ti", "1c", "2/3", "1/3", 0.7011], ["Ti", "1c", "2/3", "1/3", 0.9517], ["O", "3d", 0.1517, 0.8483, 0.3255], ["O", "3d", 0.1516, 0.8484, 0.8271], ["O", "3d", 0.1808, 0.8192, 0.5806], ["O", "3d", 0.1844, 0.8156, 0.0781], ["O", "3d", 0.5007, 0.4993, 0.9941], ["O", "3d", 0.5011, 0.4989, 0.6641], ["O", "3d", 0.5021, 0.4979, 0.1621], ["O", "3d", 0.5028, 0.4972, 0.4928], ["O", "3d", 0.8291, 0.1709, 0.4129], ["O", "3d", 0.8296, 0.1704, 0.9145], ["O", "3d", 0.8331, 0.1669, 0.2417], ["O", "3d", 0.833, 0.167, 0.7433]], "relaxed_in": "r²SCAN", "starting_structure": "a calculated one from the Materials Project"}, "values": {"electron_mass_mₑ": 3.0, "electron_masses_by_direction_mₑ": {"in the ab plane": 2.0, "along c": "over 50"}, "electron_density_of_states_mass_mₑ": 4.0, "effective_density_of_conduction_states_at_300_K_per_cm3": 2e+20, "distance_to_the_next_conduction_band_eV": 0.0, "hole_mass_mₑ": 7.6, "hole_masses_by_direction_mₑ": {"in the ab plane": 5.1, "along c": "over 50"}, "hole_density_of_states_mass_mₑ": 8.2, "effective_density_of_valence_states_at_300_K_per_cm3": 5.9e+20, "distance_to_the_next_valence_band_eV": 0.01}, "ground_state": {"method": "r²SCAN", "program": "dft", "energy_above_hull_meV_per_atom": 3, "magnetic_order": "none"}, "notes_on_the_results": {"notes": ["Electrons: 1.99 mₑ in the ab plane and over 100000 along c, with a harmonic mean of 2.98. Their density-of-states mass, with all bands and valleys, is 3.95 mₑ. Two bands meet at the edge, to within 5 meV.", "Holes: 5.10 mₑ in the ab plane and over 100000 along c, with a harmonic mean of 7.65. Their density-of-states mass, with all bands and valleys, is 8.19 mₑ. At the edge's own wavevector, the next band lies 0.05 eV lower. Among the states within 0.1 eV of the edge, that vertical distance falls to about 0.01 eV.", "The gap of these bands, 1.38 eV, is well under HSE06's with spin–orbit coupling, 2.39, so their edges may be other states than the real ones, or have other shapes.", "The remaining notes are on the crystal's structure and ground state.", "The ground state's band edges weren't searched for again with spin–orbit coupling, so its gap with that may be too wide."], "on_the_method": {"known_error": "We have no test on bands as narrow as its holes', whose masses depend strongly on the functional, and whose real carriers often hop as small polarons."}}, "run_times": {"this_property": ["r²SCAN single point with band energies, 5 runs (60 atoms, 16 k-points): from 19 s (bands at 1 k-point) to 16 min (bands at 320 k-points) on 16 vCPUs (Intel Xeon), summing to 31 min.", "BoltzTraP2, band interpolation and Boltzmann transport (60 atoms, 8 bands, 83 irreducible k-points): 3 s on 4 vCPUs (AMD EPYC).", "Together these used 8.4 vCPU-hours."]}}